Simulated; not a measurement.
{"film": "amorphous In–Ga oxide (In:Ga = 3:1)", "defect": "one H in an oxygen vacancy", "method": "Plane-wave PAW DFT in VASP 6.6.1, with the potentials In_d, Ga_d_GW, Zn, O and H, at 450 eV, in a periodic amorphous cell of about 72 metal atoms, made self-consistent at the one k-point (¼, ¼, ¼). Each run begins with a rough one in PBEsol, which in a charged cell gives a BRMIX warning, as it starts from neutral atoms. Every run is a single point at a structure that r²SCAN relaxed in our DFT code, in a cell that a learned potential had quenched. A defect's structure is a minimum from a search about one site. It needn't be the lowest there, nor its charge the stable one. The cell has one defect for about 100 O, and a uniform background cancels any charge. Its O are matched to the perfect film's by the least movement, which also names any vacant site, and a distance from the defect is from the nearest of that site and its H. r²SCAN and LAK are meta-GGAs, and HSE06 is a screened hybrid. A hyperfine coupling, as ESR or ENDOR sees it, is between the cell's one unpaired electron and a nucleus, with the atoms at rest, scalar relativity and no spin–orbit coupling. It has an isotropic (Fermi contact) part and a dipolar one, and its principal values include both. The core's polarisation is included for O, and left out for the metals. The nuclear g-factors are 5.586 for ¹H, −0.758 for ¹⁷O, 1.231 for ¹¹⁵In, 1.344 for ⁶⁹Ga and 0.350 for ⁶⁷Zn, from PySCF's table. An atom's spin is that within its own sphere, so the atoms' spins add up to less than one, and H's small sphere holds only about 37% of a neutral H atom's. The spread is the share of the atoms over which the spin lies, by the participation ratio of their spins' sizes. The pattern's standard deviation is that in field of all the ESR lines together, resolved splittings included, from the couplings of all the cell's In, Ga and H, taken as those isotopes, over all directions, at a g of 2 and in a much greater field. It isn't one line's width, and where one nucleus gives most of it, ESR may see separate lines. In, Ga and Zn count as bonded to O within 2.65, 2.35 and 2.5 Å, and to H within 2.45, 2.2 and 2.25, and H to O within 1.3.", "film's_making": "The film is modelled by 8 cubic, periodic and stoichiometric cells of 180 atoms, with no surface and no hydrogen of their own. A learned potential cooled each from a melt, at 10 K/ps from 1,900 to 700 K, at no pressure. r²SCAN relaxed the cells to zero pressure, though a cube keeps a shear stress of about 1 GPa, and aged them: it put a vacancy (neutral, and +2) or a proton at each O, or a hydride beside each metal atom, relaxed, undid that and relaxed again, and kept any form that was over 0.04 eV lower with no O–O or metal–metal bond. A wider search can still find lower ones. A sputtered or ALD film isn't made so, and its structure may differ.", "known_errors": "Such a form is almost never the stable one, and many sites have none. Of about 2,100, 99% lay over the mean of the two neighbouring charges in HSE06, and a neutral H atom by 1.7 to 3.2 eV. In eight small radicals in r²SCAN, each element's largest principal values were on average within 3% of those of PySCF with all electrons. In another, whose spin lies in a p orbital of O, r²SCAN's isotropic part there was 50% too large, and HSE06's 4%. At a Zn with spin in its d shell, the core's term that is left out can exceed the isotropic coupling. In six defects' cells in r²SCAN, four k-points moved the largest isotropic coupling by at most 3%, though in three the gap closed, so a larger cell, which wasn't tried, might not hold the electron so. LAK's and HSE06's values are at r²SCAN's structure, and would differ at their own. No second code has repeated a film.", "lab_check": "Against the largest principal values at ten nuclei, of interstitial Zn in ZnSe, H in CaF₂, muonium in MgO and the radicals ZnH, GaO and InO, HSE06's median miss was 5%, with eight within 30%, which passes our bars of 15% and three quarters. r²SCAN's was 5%, and LAK's 6%. But the only Ga and In among them, in GaO and InO, were 46 and 68% too small in HSE06, 30 and 44% in r²SCAN, and 10 and 12% in LAK. We found no measured coupling of a vacancy, or in a film.", "series": "Hyperfine couplings: single H atoms in oxygen vacancies in amorphous In–Ga oxide (In:Ga = 3:1)", "cell": {"name": "cell 1, site 102", "atoms_with_no_defect": "In54 Ga18 O108", "side_Å": 13.27, "film's_density_g/cm³": 6.51}, "charge": "0", "hydrogen_is": "H on metal", "metals_about_the_vacant_site_in_the_perfect_film": "In2Ga2", "atoms_within_4_Å_of_the_defect_or_described_below,_by_their_numbers_in_this_cell,_xyz_in_Å": "the vacant site: 0.22 -0.16 -0.55; H 179: 0.00 0.00 0.00; Ga 57: 1.01 -0.56 1.20; In 53: -1.90 0.48 -0.11; Ga 61: -0.52 -1.70 -2.26; In 32: 0.64 1.61 -2.19; O 123: 0.73 -2.61 -1.19; O 118: 0.05 -0.21 -3.21; O 158: 2.67 -0.55 0.42; O 81: 1.64 2.13 -0.29; O 92: -2.13 -1.12 -1.51; O 111: 0.22 -2.08 1.74; O 73: -1.14 2.21 -1.25; O 168: -1.73 1.73 1.51; O 169: 1.20 0.57 2.61; O 101: -2.83 -1.03 1.17; Ga 56: 3.25 1.23 0.02; In 50: -0.65 3.37 0.63; In 20: -0.61 1.49 3.33; In 48: 3.22 -2.31 -0.59; In 9: -1.67 -2.06 2.65; In 17: 0.35 -3.87 0.60; In 6: 3.70 -1.79 -3.40; In 0: 3.10 -5.56 -0.33; In 22: 2.97 -4.46 -5.38; O 173: 5.27 -1.66 -0.77; O 140: 3.83 -4.14 -1.61", "about_this_form": ["In r²SCAN this form's highest filled level lies over the conduction edge or within 0.3 eV of it, so in a larger cell the band may take its electrons."], "electrons": "one more than O²⁻, OH⁻, H⁻ and H₂ need", "spin's_spread": {"r²SCAN": 0.04, "LAK": 0.036, "HSE06": 0.033}, "atom_with_the_most_spin_in_its_sphere": {"r²SCAN": "In 6", "LAK": "In 6", "HSE06": "In 6"}, "nuclei,_which_are_any_H_and_the_atoms_with_the_most_spin_or_contact_density": [{"nucleus": "¹H of atom 179", "neighbours_(and_how_many_O_each_metal_has)": "Ga at 1.66 Å (3 O), In at 1.96 Å (5 O); nearest O at 2.71 and 2.72 Å", "spin_in_s,_p_and_d": {"r²SCAN": "0.001 0.000 0.000", "LAK": "0.000 0.000 0.000", "HSE06": "0.000 0.000 0.000"}, "isotropic_coupling_MHz": {"r²SCAN": 2.5, "LAK": 1.7, "HSE06": 1.8}, "principal_values_MHz": {"r²SCAN": [1.8, 2.0, 3.7], "LAK": [1.0, 1.2, 3.0], "HSE06": [1.0, 1.2, 3.1]}}, {"nucleus": "¹¹⁵In of atom 6", "neighbours": "O at 2.10, 2.15, 2.15 and 2.21 Å; nearest metal In at 2.90 Å", "from_the_defect_Å": 4.79, "in_the_perfect_film": "O at 2.08, 2.09, 2.11, 2.14 and 2.55 Å; nearest metal In at 3.11 Å", "moved_from_there_Å": 0.41, "spin_in_s,_p_and_d": {"r²SCAN": "0.122 0.093 0.005", "LAK": "0.134 0.106 0.002", "HSE06": "0.143 0.096 0.007"}, "isotropic_coupling_MHz": {"r²SCAN": 3766, "LAK": 3880, "HSE06": 3980}, "principal_values_MHz": {"r²SCAN": [3672, 3674, 3954], "LAK": [3776, 3778, 4086], "HSE06": [3878, 3880, 4183]}}, {"nucleus": "¹¹⁵In of atom 48", "neighbours": "O at 2.09, 2.11, 2.16, 2.17 and 2.58 Å; nearest metal In at 2.90 Å", "from_the_defect_Å": 3.7, "in_the_perfect_film": "O at 2.12, 2.14, 2.17, 2.18, 2.18 and 2.23 Å; nearest metal In at 3.11 Å", "moved_from_there_Å": 0.51, "spin_in_s,_p_and_d": {"r²SCAN": "0.043 0.041 0.014", "LAK": "0.045 0.047 0.013", "HSE06": "0.050 0.044 0.015"}, "isotropic_coupling_MHz": {"r²SCAN": 1300, "LAK": 1236, "HSE06": 1378}, "principal_values_MHz": {"r²SCAN": [1247, 1251, 1404], "LAK": [1178, 1181, 1350], "HSE06": [1320, 1323, 1491]}}, {"nucleus": "¹⁷O of atom 173", "neighbours_(and_how_many_O_each_metal_has)": "Ga at 1.80 Å (4 O), In at 2.12 Å (6 O), In at 2.16 Å (5 O)", "from_the_defect_Å": 5.28, "in_the_perfect_film": "Ga at 1.81 Å (4 O), In at 2.17 Å (6 O), In at 2.25 Å (6 O), In at 2.55 Å (5 O)", "moved_from_there_Å": 0.39, "spin_in_s,_p_and_d": {"r²SCAN": "0.006 0.051 0.000", "LAK": "0.006 0.052 0.000", "HSE06": "0.007 0.050 0.000"}, "isotropic_coupling_MHz": {"r²SCAN": -55.5, "LAK": -57.7, "HSE06": -57.7}, "principal_values_MHz": {"r²SCAN": [-45.1, -45.4, -76.0], "LAK": [-47.9, -48.0, -77.1], "HSE06": [-47.2, -47.7, -78.2]}}, {"nucleus": "¹⁷O of atom 140", "neighbours_(and_how_many_O_each_metal_has)": "In at 2.04 Å (5 O), In at 2.14 Å (6 O), In at 2.17 Å (5 O)", "from_the_defect_Å": 5.48, "in_the_perfect_film": "In at 2.02 Å (5 O), In at 2.08 Å (6 O), In at 2.18 Å (6 O)", "moved_from_there_Å": 0.32, "spin_in_s,_p_and_d": {"r²SCAN": "0.007 0.048 0.000", "LAK": "0.007 0.049 0.000", "HSE06": "0.008 0.049 0.000"}, "isotropic_coupling_MHz": {"r²SCAN": -65.1, "LAK": -65.7, "HSE06": -68.1}, "principal_values_MHz": {"r²SCAN": [-55.8, -56.0, -83.6], "LAK": [-56.9, -57.0, -83.3], "HSE06": [-58.2, -58.5, -87.5]}}, {"nucleus": "¹¹⁵In of atom 0", "neighbours": "O at 2.04, 2.06, 2.12, 2.19 and 2.32 Å; nearest metal In at 3.26 Å", "from_the_defect_Å": 6.12, "in_the_perfect_film": "O at 2.02, 2.07, 2.10, 2.17 and 2.31 Å; nearest metal In at 3.24 Å", "moved_from_there_Å": 0.15, "spin_in_s,_p_and_d": {"r²SCAN": "0.004 0.002 0.001", "LAK": "0.004 0.002 0.001", "HSE06": "0.004 0.002 0.001"}, "isotropic_coupling_MHz": {"r²SCAN": 117, "LAK": 101, "HSE06": 103}, "principal_values_MHz": {"r²SCAN": [114, 115, 123], "LAK": [97, 98, 107], "HSE06": [99, 100, 109]}}, {"nucleus": "¹¹⁵In of atom 22", "neighbours": "O at 2.09, 2.17, 2.18, 2.22, 2.23 and 2.30 Å; nearest metal In at 3.22 Å", "from_the_defect_Å": 7.03, "in_the_perfect_film": "O at 2.11, 2.13, 2.13, 2.22, 2.34, 2.55 and 2.60 Å; nearest metal In at 3.25 Å", "moved_from_there_Å": 0.3, "spin_in_s,_p_and_d": {"r²SCAN": "0.002 0.000 0.000", "LAK": "0.002 0.000 0.000", "HSE06": "0.002 0.000 0.000"}, "isotropic_coupling_MHz": {"r²SCAN": 65.2, "LAK": 51.2, "HSE06": 55.8}, "principal_values_MHz": {"r²SCAN": [64.7, 64.9, 66.0], "LAK": [50.7, 51.1, 52.0], "HSE06": [55.3, 55.5, 56.7]}}], "ESR_pattern's_standard_deviation_mT": {"whole": {"r²SCAN": 409.6, "LAK": 418.5, "HSE06": 432.8}, "without_the_nucleus_that_adds_most": {"r²SCAN": 135.0, "LAK": 128.0, "HSE06": 142.5}}, "run_times": ["r²SCAN single point with spin, and hyperfine couplings, in VASP (180 atoms): 2,081 s on 16 vCPUs (AMD EPYC).", "LAK single point with spin, and hyperfine couplings, in VASP (180 atoms): 2,722 s on 16 vCPUs (Intel Xeon).", "HSE06 single point with spin, and hyperfine couplings, in VASP (180 atoms): 3,206 s on 32 vCPUs (AMD EPYC)."]}